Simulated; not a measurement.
{"film": "amorphous Ga–Zn oxide (Ga:Zn = 2:1)", "defect": "an oxygen vacancy", "method": "Plane-wave PAW DFT in VASP 6.6.1, with the potentials In_d, Ga_d_GW, Zn, O and H, at 450 eV, in a periodic amorphous cell of about 72 metal atoms, made self-consistent at the one k-point (¼, ¼, ¼). Each run begins with a rough one in PBEsol, which in a charged cell gives a BRMIX warning, as it starts from neutral atoms. Every run is a single point at a structure that r²SCAN relaxed in our DFT code, in a cell that a learned potential had quenched. A defect's structure is a minimum from a search about one site. It needn't be the lowest there, nor its charge the stable one. The cell has one defect for about 100 O, and a uniform background cancels any charge. Its O are matched to the perfect film's by the least movement, which also names any vacant site, and a distance from the defect is from the nearest of that site and its H. r²SCAN and LAK are meta-GGAs, and HSE06 is a screened hybrid. A hyperfine coupling, as ESR or ENDOR sees it, is between the cell's one unpaired electron and a nucleus, with the atoms at rest, scalar relativity and no spin–orbit coupling. It has an isotropic (Fermi contact) part and a dipolar one, and its principal values include both. The core's polarisation is included for O, and left out for the metals. The nuclear g-factors are 5.586 for ¹H, −0.758 for ¹⁷O, 1.231 for ¹¹⁵In, 1.344 for ⁶⁹Ga and 0.350 for ⁶⁷Zn, from PySCF's table. An atom's spin is that within its own sphere, so the atoms' spins add up to less than one, and H's small sphere holds only about 37% of a neutral H atom's. The spread is the share of the atoms over which the spin lies, by the participation ratio of their spins' sizes. The pattern's standard deviation is that in field of all the ESR lines together, resolved splittings included, from the couplings of all the cell's In, Ga and H, taken as those isotopes, over all directions, at a g of 2 and in a much greater field. It isn't one line's width, and where one nucleus gives most of it, ESR may see separate lines. In, Ga and Zn count as bonded to O within 2.65, 2.35 and 2.5 Å, and to H within 2.45, 2.2 and 2.25, and H to O within 1.3.", "film's_making": "The film is modelled by 8 cubic, periodic and stoichiometric cells of 168 atoms, with no surface and no hydrogen of their own. A learned potential cooled each from a melt, at 10 K/ps from 1,900 to 700 K, at no pressure. r²SCAN relaxed the cells to zero pressure, though a cube keeps a shear stress of about 1 GPa, and aged them: it put a vacancy (neutral, and +2) or a proton at each O, or a hydride beside each metal atom, relaxed, undid that and relaxed again, and kept any form that was over 0.04 eV lower with no O–O or metal–metal bond. A wider search can still find lower ones. A sputtered or ALD film isn't made so, and its structure may differ.", "known_errors": "Such a form is almost never the stable one, and many sites have none. Of about 2,100, 99% lay over the mean of the two neighbouring charges in HSE06, and a neutral H atom by 1.7 to 3.2 eV. In eight small radicals in r²SCAN, each element's largest principal values were on average within 3% of those of PySCF with all electrons. In another, whose spin lies in a p orbital of O, r²SCAN's isotropic part there was 50% too large, and HSE06's 4%. At a Zn with spin in its d shell, the core's term that is left out can exceed the isotropic coupling. In six defects' cells in r²SCAN, four k-points moved the largest isotropic coupling by at most 3%, though in three the gap closed, so a larger cell, which wasn't tried, might not hold the electron so. LAK's and HSE06's values are at r²SCAN's structure, and would differ at their own. No second code has repeated a film.", "lab_check": "Against the largest principal values at ten nuclei, of interstitial Zn in ZnSe, H in CaF₂, muonium in MgO and the radicals ZnH, GaO and InO, HSE06's median miss was 5%, with eight within 30%, which passes our bars of 15% and three quarters. r²SCAN's was 5%, and LAK's 6%. But the only Ga and In among them, in GaO and InO, were 46 and 68% too small in HSE06, 30 and 44% in r²SCAN, and 10 and 12% in LAK. We found no measured coupling of a vacancy, or in a film.", "series": "Hyperfine couplings: oxygen vacancies in amorphous Ga–Zn oxide (Ga:Zn = 2:1)", "cell": {"name": "cell 4, site 161", "atoms_with_no_defect": "Ga48 Zn24 O96", "side_Å": 12.8, "film's_density_g/cm³": 5.08}, "charge": "+1", "metals_about_the_vacant_site_in_the_perfect_film": "Ga2Zn", "atoms_within_4_Å_of_the_defect_or_described_below,_by_their_numbers_in_this_cell,_xyz_in_Å": "the vacant site: 0.00 0.00 0.00; Ga 42: -1.01 -0.94 -1.31; Zn 66: 1.83 -0.49 -0.62; O 121: 1.75 0.75 0.87; Ga 30: 0.30 1.04 1.97; O 80: -0.42 2.27 -1.48; O 86: -0.78 -0.41 2.61; O 132: 1.67 0.61 -2.27; O 145: -1.28 -2.54 -0.50; O 78: -0.80 2.45 1.70; Ga 39: -1.32 2.94 -0.02; O 111: -2.40 -0.11 -2.23; O 149: 1.60 -2.83 0.59; O 74: -0.18 -1.42 -3.01; Ga 21: 1.33 2.43 -2.11; Zn 56: -1.76 1.64 -2.79; Zn 55: 2.62 2.54 0.64; O 95: 2.80 -1.81 -1.71; Ga 6: 0.65 0.09 -3.73; Ga 23: 0.18 -1.86 3.36; Ga 45: -1.62 -3.37 1.18; Ga 12: -1.33 -2.36 -4.12; Ga 8: -4.19 -0.47 -2.00", "electrons": "one more than O²⁻, OH⁻, H⁻ and H₂ need", "spin's_spread": {"r²SCAN": 0.029, "LAK": 0.03, "HSE06": 0.025}, "atom_with_the_most_spin_in_its_sphere": {"r²SCAN": "Ga 42", "LAK": "Ga 42", "HSE06": "Ga 42"}, "nuclei,_which_are_any_H_and_the_atoms_with_the_most_spin_or_contact_density": [{"nucleus": "⁶⁹Ga of atom 42", "neighbours": "O at 1.82, 1.86 and 1.94 Å; nearest metal Zn at 2.96 Å", "from_the_defect_Å": 1.9, "in_the_perfect_film": "O at 1.81, 1.82, 1.85 and 1.96 Å; nearest metal Zn at 3.07 Å", "moved_from_there_Å": 0.17, "spin_in_s,_p_and_d": {"r²SCAN": "0.141 0.124 0.005", "LAK": "0.144 0.122 0.003", "HSE06": "0.146 0.127 0.008"}, "isotropic_coupling_MHz": {"r²SCAN": 2748, "LAK": 2854, "HSE06": 2806}, "principal_values_MHz": {"r²SCAN": [2670, 2672, 2902], "LAK": [2773, 2774, 3017], "HSE06": [2725, 2727, 2966]}}, {"nucleus": "¹⁷O of atom 145", "neighbours_(and_how_many_O_each_metal_has)": "Ga at 1.82 Å (3 O), Ga at 1.90 Å (4 O), Ga at 1.96 Å (5 O)", "from_the_defect_Å": 2.89, "in_the_perfect_film": "Ga at 1.81 Å (4 O), Ga at 1.89 Å (4 O), Ga at 1.94 Å (5 O)", "moved_from_there_Å": 0.04, "spin_in_s,_p_and_d": {"r²SCAN": "0.008 0.073 0.000", "LAK": "0.008 0.077 0.000", "HSE06": "0.008 0.069 0.000"}, "isotropic_coupling_MHz": {"r²SCAN": -68, "LAK": -71, "HSE06": -67}, "principal_values_MHz": {"r²SCAN": [-53, -54, -98], "LAK": [-56, -57, -101], "HSE06": [-52, -53, -96]}}, {"nucleus": "¹⁷O of atom 111", "neighbours_(and_how_many_O_each_metal_has)": "Ga at 1.84 Å (4 O), Ga at 1.86 Å (3 O), Zn at 1.95 Å (4 O)", "from_the_defect_Å": 3.28, "in_the_perfect_film": "Ga at 1.85 Å (4 O), Ga at 1.85 Å (4 O), Zn at 1.94 Å (4 O)", "moved_from_there_Å": 0.15, "spin_in_s,_p_and_d": {"r²SCAN": "0.005 0.042 0.000", "LAK": "0.005 0.046 0.000", "HSE06": "0.005 0.041 0.000"}, "isotropic_coupling_MHz": {"r²SCAN": -46.9, "LAK": -47.7, "HSE06": -45.6}, "principal_values_MHz": {"r²SCAN": [-37.9, -38.1, -64.6], "LAK": [-38.9, -38.9, -65.4], "HSE06": [-36.7, -37.1, -63.1]}}, {"nucleus": "⁶⁷Zn of atom 66", "neighbours": "O at 1.93, 1.97 and 1.99 Å; nearest metal Ga at 2.96 Å", "from_the_defect_Å": 1.99, "in_the_perfect_film": "O at 1.98, 2.00, 2.02 and 2.13 Å; nearest metal Ga at 3.06 Å", "moved_from_there_Å": 0.17, "spin_in_s,_p_and_d": {"r²SCAN": "0.009 0.017 0.013", "LAK": "0.007 0.016 0.014", "HSE06": "0.011 0.018 0.011"}, "isotropic_coupling_MHz": {"r²SCAN": 40.6, "LAK": 30.8, "HSE06": 45.0}, "principal_values_MHz": {"r²SCAN": [35.1, 37.0, 49.9], "LAK": [24.8, 26.8, 40.7], "HSE06": [39.6, 41.1, 54.3]}}, {"nucleus": "⁶⁹Ga of atom 12", "neighbours": "O at 1.82, 1.83, 1.86 and 1.93 Å; nearest metal Ga at 3.03 Å", "from_the_defect_Å": 4.93, "in_the_perfect_film": "O at 1.82, 1.82, 1.87 and 1.93 Å; nearest metal Ga at 3.04 Å", "moved_from_there_Å": 0.11, "spin_in_s,_p_and_d": {"r²SCAN": "0.003 0.002 0.001", "LAK": "0.002 0.002 0.001", "HSE06": "0.002 0.002 0.001"}, "isotropic_coupling_MHz": {"r²SCAN": 51.1, "LAK": 47.1, "HSE06": 45.7}, "principal_values_MHz": {"r²SCAN": [49.1, 49.8, 54.4], "LAK": [45.0, 45.7, 50.6], "HSE06": [43.7, 44.3, 49.1]}}, {"nucleus": "⁶⁹Ga of atom 8", "neighbours": "O at 1.82, 1.84, 1.84 and 1.86 Å; nearest metal Zn at 3.19 Å", "from_the_defect_Å": 4.67, "in_the_perfect_film": "O at 1.83, 1.85, 1.85 and 1.86 Å; nearest metal Zn at 3.14 Å", "moved_from_there_Å": 0.02, "spin_in_s,_p_and_d": {"r²SCAN": "0.002 0.002 0.001", "LAK": "0.002 0.002 0.001", "HSE06": "0.002 0.002 0.001"}, "isotropic_coupling_MHz": {"r²SCAN": 39.3, "LAK": 34.3, "HSE06": 35.6}, "principal_values_MHz": {"r²SCAN": [37.0, 37.6, 43.3], "LAK": [31.9, 32.5, 38.5], "HSE06": [33.3, 33.9, 39.4]}}], "ESR_pattern's_standard_deviation_mT": {"whole": {"r²SCAN": 109.9, "LAK": 114.1, "HSE06": 112.2}, "without_the_nucleus_that_adds_most": {"r²SCAN": 2.9, "LAK": 2.6, "HSE06": 2.6}}, "run_times": ["r²SCAN single point with spin, and hyperfine couplings, in VASP (167 atoms): 1,251 s on 16 vCPUs (AMD EPYC).", "LAK single point with spin, and hyperfine couplings, in VASP (167 atoms): 1,329 s on 16 vCPUs (AMD EPYC).", "HSE06 single point with spin, and hyperfine couplings, in VASP (167 atoms): 4,160 s on 32 vCPUs (AMD EPYC)."]}